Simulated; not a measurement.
{"formula": "BaPdSn2", "space_group": "Cmcm", "property": "plasma frequency and Fermi velocity", "method": {"name": "r²SCAN", "program": "The DFT code and BoltzTraP2 26.3.1", "known_error": "In our tests on 28 metals, its plasma frequencies missed the measured ones by 13% in the median and were mostly too high, most of all in the magnets Fe and FeSn, at 1.7 and 2.6 times the measured."}, "notes": ["BoltzTraP2 interpolated the bands from 418 irreducible k-points. The sums over the Fermi surface are at 300 K, without spin–orbit coupling. The plasma frequency is Drude's, unscreened. All electrons are taken to have one mean free path λ, which isn't calculated. Correlations that make electrons heavier are left out."], "structure": {"cell": {"a": 4.857, "b": 19.615, "c": 4.716}, "sites": [["Ba", "4c", 0, 0.1092, 0.25], ["Pd", "4c", 0, 0.3193, 0.25], ["Sn", "4c", 0, 0.457, 0.25], ["Sn", "4c", 0, 0.7496, 0.25]], "relaxed_in": "r²SCAN", "starting_structure": "a calculated one from the Open Quantum Materials Database"}, "values": {"plasma_frequency_eV": 4.23, "rms_fermi_velocity_1e5_m_per_s": 6.14, "resistivity_times_mean_free_path_1e-16_ohm_m2": 17.7, "lowest_plasma_frequency_eV": 2.91, "highest_plasma_frequency_eV": 5.05, "resistivity_times_mean_free_path_along_best_axis_1e-16_ohm_m2": 12.4, "resistivity_times_mean_free_path_along_worst_axis_1e-16_ohm_m2": 33.9}, "ground_state": {"method": "r²SCAN", "program": "dft", "energy_above_hull_meV_per_atom": 0, "magnetic_order": "none"}, "notes_on_the_results": {"notes": ["The plasma frequency is 5.05 eV along c, 4.44 along a and 2.91 along b, with a root mean square of 4.23. On their own k-mesh, these sums have 0.51 states per eV and atom at the Fermi level.", "The resistivity times λ is 12.4 × 10⁻¹⁶ Ω m² along c, 16.7 along a and 33.9 along b, with a harmonic mean of 17.7."]}, "run_times": {"this_property": ["r²SCAN single point with band energies (8 atoms, 196 k-points, bands at 66 k-points): 27 s on 4 vCPUs (AMD EPYC).", "r²SCAN single point with band energies, 4 runs (8 atoms, 196 k-points): from 17 s (bands at 172 k-points) to 23 s (bands at 418 k-points) on 16 vCPUs (AMD EPYC), summing to 83 s.", "BoltzTraP2, band interpolation and Boltzmann transport, 3 runs (8 atoms, 5 bands): from 4 s (66 irreducible k-points) to 4 s (418 irreducible k-points) on 4 vCPUs (Intel Xeon), summing to 12 s.", "Together these used 25 vCPU-minutes."]}}